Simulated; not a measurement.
{"formula": "Cu2TiF8", "space_group": "C2/m", "property": "relaxed structure and formation energy", "method": {"name": "r²SCAN+U+rVV10 (U = 3 eV on Cu and 1.4 eV on Ti)", "program": "dft", "known_error": "On oxides, oxysalts and halides of mono- and divalent Cu in our tests, each left out of the fit of its elements' energies, it missed measured formation enthalpies by 0.02 eV per atom on average. Its competing phases and elements may have used any of our builds. Put on one zero, their energies agreed within 0.13 meV per atom in nine of ten, but about one magnetic run in fifty ended in another state."}, "notes": ["A learned potential took the relaxation's first steps, and DFT finished it. No distortion of lower symmetry was looked for, except any that an order of spins or orbitals brings, so the crystal may be unstable against one.", "The hull is built from a list of measured and predicted phases of these elements, in the same method. Most of those were relaxed by a learned potential and then loosely by DFT, which in a few left the potential's cell as it was.", "The energies of the metals with a U, and of O₂, F₂ and Cl₂, each have a shift that is fitted to measured formation enthalpies.", "In our tests on fluorides of Cr and Co, the method favoured the metal's higher valence by about 0.2 eV per metal atom, which bears on the energy above the hull.", "A label such as F1 counts that element's sites, in the structure's order.", "The formation energy is relative to Cu's fitted energy, Ti's fitted energy and F₂'s fitted energy.", "Our list of phases has no other structure of this formula, so none was compared.", "Its gap is called direct or indirect in the zone of the magnetic cell, which is twice as large as the crystal's primitive cell and folds its bands.", "In our tests on five chlorides and bromides, the gap in r²SCAN with a U was up to 1.5 eV too narrow. We have tested no fluoride, whose gap may be several eV too narrow.", "r²SCAN+U+rVV10 can choose the wrong magnetic order, or give one to a crystal that really has none."], "caution": "Some of these results are doubtful; see the notes after them.", "structure": {"cell": {"a": 7.968, "b": 7.014, "c": 4.76, "beta": 103.31}, "sites": [["Cu", "4i", 0.3247, 0, 0.5327], ["Ti", "2a", 0, 0, 0], ["F", "4i", 0.1693, 0, 0.7836], ["F", "4i", 0.441, 0, 0.2384], ["F", "8j", 0.1295, 0.1781, 0.255]], "relaxed_in": "r²SCAN+U+rVV10 (U = 3 eV on Cu and 1.4 eV on Ti)", "before_relaxation": {"source": "a calculated one from the Alexandria database", "space_group": "C2/m", "cell": {"a": 7.936, "b": 7.602, "c": 4.922, "beta": 101.85}, "sites": [["Cu", "4i", 0.3188, 0, 0.5168], ["Ti", "2a", 0, 0, 0], ["F", "4i", 0.1735, 0, 0.7825], ["F", "4i", 0.4547, 0, 0.2464], ["F", "8j", 0.1278, 0.1665, 0.244]]}}, "values": {"formation_energy_eV_per_atom": -2.587, "energy_above_hull_meV_per_atom": 85, "band_gap_eV": 3.24, "gap_is_direct": false, "least_direct_gap_eV": 3.3, "density_g_per_cm3": 4.19, "volume_Å3_per_atom": 11.77, "magnetic_order": "antiferromagnetic", "kind_of_order_is_decided_in_this_method": true, "net_moment_μB_per_formula_unit": 0.0, "dimensions_of_bonding": 2, "is_polar": false, "nearest_neighbours_Å": {"Cu–F": 1.85, "Ti–F": 1.88}, "neighbours": {"Cu": "7 F (3 at 1.85 to 1.93, 2 at 2.19 and 2 at 2.47 Å)", "Ti": "6 F at 1.88 Å [TiF₆ octahedron, angles 83 to 97°]", "F1": "1 Ti at 1.88 Å and 1 Cu at 1.91 Å (Ti–F–Cu 175°)", "F2": "2 Cu at 1.85 and 1.93 Å (99° apart)", "F3": "1 Ti at 1.88 Å and 2 Cu at 2.19 and 2.47 Å"}, "shortest_distances_of_other_pairs_Å": {"Cu–Cu": 2.88, "Cu–Ti": 3.18}, "lowest_mixture_of_other_formulas": [{"formula": "CuTiF6", "space_group": "P-1", "share_of_atoms": 0.727, "formation_energy_eV_per_atom": -2.968, "structure_is_from": "the Materials Project"}, {"formula": "CuF2", "space_group": "P2_1/c", "share_of_atoms": 0.273, "formation_energy_eV_per_atom": -1.88, "structure_is_from": "the Materials Project"}], "energy_above_that_mixture_meV_per_atom": 85}, "notes_on_the_results": {"notes": ["Through its 7 F, Cu shares edges with 3 Cu and 1 Ti, and corners with 3 Ti. Through its 6 F, Ti shares edges with 2 Cu, and corners with 6 Cu.", "The strongest bonds, judged by their lengths, form layers, and the shortest contact between those is Cu–F at 2.47 Å. The longer bonds between the layers would make it count as three-dimensional if all were about 0.1 Å shorter, so calling it layered says little about how firmly the layers hold.", "Occupations of the d shells' natural orbitals, out of 1 for each spin, with U = 3 eV on Cu and 1.4 eV on Ti: Cu, majority 1.00, 0.99 × 4 and minority 1.00 × 3, 0.99, 0.21; Ti, 0.26, 0.24, 0.16, 0.15, 0.14 in both spins.", "The electrons with a U may settle in several states, and this is the lowest that a search found in this cell."]}, "run_times": {"relaxation_and_ground_state": ["The learned potential PET-MAD, first guess at the structure, which DFT may not use (11 atoms): 14 s on 4 vCPUs (AMD EPYC).", "r²SCAN+U+rVV10 single point, 11 runs: from 7 s (11 atoms, 75 k-points, light settings) to 19 s (22 atoms, 24 k-points, spin-polarised, light settings) on 4 vCPUs (AMD EPYC), summing to 2.4 min.", "r²SCAN+U+rVV10 single point, 16 runs (spin-polarised, light settings): from 9 s (22 atoms, 45 k-points) to 16 s (22 atoms, 108 k-points) on 16 vCPUs (AMD EPYC), summing to 2.9 min.", "r²SCAN+U+rVV10 search for the lowest filling of the orbitals, 2 runs (spin-polarised, light settings): 22 s (22 atoms, 12 k-points) and 25 s (11 atoms, 3×3×3 k-mesh) on 4 vCPUs (AMD EPYC).", "r²SCAN+U+rVV10 relaxation, 4 runs (spin-polarised): from 13 s (11 atoms, 75 k-points, 9 steps) to 31 s (22 atoms, 162 k-points, 2 steps) on 16 vCPUs (AMD EPYC), summing to 75 s.", "r²SCAN+U+rVV10 single point with band energies, 2 runs (22 atoms, 162 k-points, spin-polarised): 26 s (bands at 35 k-points) and 29 s (bands at 80 k-points) on 16 vCPUs (AMD EPYC).", "Together these used 95 vCPU-minutes."]}}